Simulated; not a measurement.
{"material": "amorphous Si₆₇Al₂₁Zr₁₂ oxynitride with 64% N", "family": "silicate glasses and oxynitrides", "design": {"base": "Si", "second": "Zr", "second_percent": 12, "third": "Al", "third_percent": 21, "fourth": null, "fourth_percent": 0, "nitrogen": 64}, "nominal_atomic_percent": {"Al": 8.62, "N": 37.72, "O": 21.22, "Si": 27.51, "Zr": 4.93}, "method": "One cell of this glass, which learned potentials quenched from the melt and DFT then relaxed. One cell's values scatter about the glass's. Springs kept the hot anions from pairing. So fast a quench leaves more disorder than a real glass has, and the composition may really crystallise or unmix. VASP then calculated the cells in r²SCAN+rVV10 at one k-point, without spin. A cell counts as relaxed if no force is over 0.15 eV/Å. A learned potential proposes how the ions follow a strain or a field, and directions in which it slides are pinned. That can leave one cell's modulus a fifth too high. The moduli are Voigt's averages, an upper bound. Neighbours are counted within 1.32 times the cation's usual distance to its three nearest anions, and their means are over the cations. The mean bond length averages each kind of bond's median. The formation energy is from the elements' crystals and molecules, whose runs had their own cutoff and k-meshes, with no correction. The electrons' responses are plain r²SCAN's. The spectrum is of independent electrons on a finer mesh, with the empty bands raised by HSE06's shift. Tauc's line is fitted where α is 30,000 to 200,000 per cm, and no gap is given where it ends well below the cells' lowest transitions. The index is at 633 nm, from ε∞ in a finite field, with that spectrum's dispersion.", "check_against_measurements": {"summary": "Against measurements on dense films and bulk glasses of oxides and oxynitrides, this method's mean error, and its root-mean-square error in a change, were: density 1% low and 5% (45 cases); Young's modulus 18% low and 21% (29 cases); index 1% high and 3% (34 cases); dielectric constant κ 3% low and 37% (76 cases); Tauc gap 13% low and 23% (31 cases, and 1 with no value). Over amorphous materials of all sorts, they were 1% high and 2% for 50 bond lengths, and 1% high and 13% for 53 coordination numbers. No formation energy or thermal conductivity was compared.", "properties": {"density": {"bar": "met", "least_change_taken_as_resolved": "12%"}, "Young's modulus": {"bar": "missed, with an error in a change of 21% (23% among films), against a bar of 11% and 64% for predicting no change", "least_change_taken_as_resolved": "26%"}, "refractive index": {"bar": "missed, with an error in a change of 4.1% among films, against a bar of 3.5% and 19% for predicting no change", "least_change_taken_as_resolved": "7%"}, "dielectric constant κ": {"bar": "missed, with an error in a change of 37% (45% among films), against a bar of 15% and 90% for predicting no change", "least_change_taken_as_resolved": "45%"}, "Tauc gap": {"bar": "missed, with an error in a change of 23%, against a bar of 9% and 39% for predicting no change", "least_change_taken_as_resolved": "26%"}, "mean bond length": {"bar": "missed, with an error in a change of 2.7% among films, against a bar of 2% and 22% for predicting no change", "least_change_taken_as_resolved": "4%"}, "mean coordination number": {"bar": "missed, with an error in a change of 13% (15% among films), against a bar of 10% and 69% for predicting no change", "least_change_taken_as_resolved": "17%"}}}, "atoms_in_the_cell": {"Al": 9, "N": 39, "O": 21, "Si": 28, "Zr": 5}, "density_g_per_cm3": 3.192, "youngs_modulus_gpa": 157.934, "mean_coordination": 4.214, "mean_bond_length_angstrom": 1.818, "formation_energy_ev_per_atom": -1.774, "bulk_modulus_gpa": 122.994, "shear_modulus_gpa": 61.406, "failures": [], "structure_from_the_learned_potential": {"cubic_cell_side_angstrom": 10.733, "positions_angstrom": {"Al": [[2.742, 10.27, 4.271], [9.129, 8.61, 0.468], [1.149, 9.253, 9.49], [7.748, 3.212, 10.372], [8.055, 5.23, 4.459], [0.445, 3.241, 2.289], [6.13, 0.65, 4.459], [6.71, 0.645, 9.952], [6.224, 4.081, 6.368]], "N": [[3.357, 6.202, 9.204], [10.585, 2.48, 7.585], [5.165, 9.393, 6.753], [9.462, 10.317, 7.112], [0.252, 5.185, 2.608], [7.306, 1.883, 3.707], [9.148, 3.75, 4.769], [4.797, 4.244, 7.491], [7.41, 10.395, 5.379], [9.636, 10.104, 1.657], [0.083, 5.15, 8.042], [9.604, 2.275, 2.196], [7.015, 4.941, 0.11], [7.569, 8.417, 7.543], [9.878, 1.119, 4.733], [6.065, 4.541, 4.501], [0.653, 6.476, 5.482], [6.035, 6.585, 8.633], [5.712, 10.023, 10.632], [7.602, 5.403, 6.502], [2.347, 6.463, 1.065], [3.84, 6.917, 6.933], [2.346, 3.324, 8.901], [3.312, 9.062, 8.734], [4.959, 7.482, 4.48], [8.547, 6.394, 8.957], [1.241, 2.815, 3.857], [8.132, 5.163, 2.553], [9.923, 9.074, 9.512], [7.349, 7.913, 0.057], [1.274, 0.012, 3.259], [1.316, 0.136, 8.646], [10.273, 5.562, 0.218], [4.113, 4.46, 0.134], [10.026, 9.171, 4.547], [8.463, 1.3, 10.506], [5.875, 3.403, 1.975], [1.458, 3.671, 0.797], [2.133, 3.878, 6.484]], "O": [[4.648, 10.205, 3.974], [3.87, 1.677, 7.404], [2.009, 0.712, 5.523], [0.89, 8.22, 2.688], [5.508, 6.007, 2.356], [1.277, 7.614, 8.124], [6.11, 8.794, 2.36], [8.919, 3.792, 9.231], [7.228, 2.695, 6.799], [3.722, 2.082, 0.357], [1.706, 8.982, 0.357], [9.872, 7.663, 6.922], [3.441, 5.239, 3.968], [2.893, 9.057, 5.588], [6.137, 2.382, 10.205], [4.778, 7.494, 0.274], [8.782, 6.82, 4.533], [4.934, 2.001, 4.404], [6.69, 10.706, 8.281], [9.404, 7.465, 1.745], [3.4, 8.63, 2.486]], "Si": [[5.986, 2.971, 3.627], [2.913, 7.52, 8.255], [6.676, 4.961, 1.777], [1.048, 3.657, 7.799], [6.803, 9.837, 6.834], [5.017, 3.074, 0.554], [7.192, 6.402, 10.016], [0.876, 1.275, 4.389], [7.499, 6.65, 7.605], [9.704, 5.244, 9.4], [3.412, 3.242, 7.496], [9.53, 5.872, 1.882], [4.819, 8.698, 3.29], [4.277, 8.18, 5.906], [4.592, 5.801, 8.061], [5.992, 8.605, 0.768], [2.09, 8.085, 1.613], [1.051, 5.305, 1.064], [9.211, 8.862, 7.973], [9.237, 0.948, 1.251], [3.754, 6.133, 0.121], [0.026, 9.599, 2.989], [4.943, 5.795, 3.896], [0.414, 6.572, 7.142], [10.059, 7.543, 5.081], [9.171, 10.45, 5.405], [2.752, 3.331, 10.543], [8.934, 2.316, 3.861]], "Zr": [[10.169, 0.813, 8.613], [1.64, 4.691, 4.597], [8.951, 3.578, 6.783], [5.418, 8.868, 8.913], [2.864, 10.716, 7.339]]}}, "structure_relaxed_by_dft": {"cubic_cell_side_angstrom": 10.719, "positions_angstrom": {"Al": [[2.745, 10.24, 4.244], [9.137, 8.607, 0.457], [1.241, 9.293, 9.5], [7.743, 3.196, 10.356], [8.038, 5.231, 4.456], [0.444, 3.234, 2.282], [6.125, 0.642, 4.456], [6.689, 0.649, 9.93], [6.213, 4.078, 6.359]], "N": [[3.356, 6.21, 9.21], [10.564, 2.468, 7.555], [5.133, 9.368, 6.768], [9.474, 10.302, 7.106], [0.254, 5.167, 2.605], [7.303, 1.876, 3.705], [9.143, 3.76, 4.769], [4.788, 4.248, 7.478], [7.393, 10.388, 5.392], [9.624, 10.094, 1.656], [0.066, 5.125, 8.004], [9.588, 2.282, 2.194], [7.016, 4.928, 0.098], [7.561, 8.419, 7.551], [9.869, 1.119, 4.732], [6.054, 4.527, 4.488], [0.64, 6.469, 5.449], [6.029, 6.581, 8.625], [5.693, 10.018, 10.63], [7.573, 5.405, 6.484], [2.353, 6.455, 1.088], [3.81, 6.901, 6.926], [2.344, 3.311, 8.877], [3.235, 9.049, 8.747], [4.97, 7.455, 4.484], [8.544, 6.39, 8.936], [1.246, 2.808, 3.842], [8.118, 5.156, 2.548], [9.954, 9.072, 9.504], [7.348, 7.915, 0.051], [1.273, 0.007, 3.252], [1.343, 0.19, 8.636], [10.269, 5.547, 0.212], [4.103, 4.449, 0.132], [10.001, 9.168, 4.539], [8.438, 1.301, 10.498], [5.87, 3.387, 1.961], [1.464, 3.657, 0.801], [2.131, 3.876, 6.463]], "O": [[4.654, 10.185, 3.992], [3.896, 1.678, 7.376], [2.018, 0.712, 5.506], [0.886, 8.194, 2.72], [5.487, 5.982, 2.337], [1.254, 7.575, 8.095], [6.124, 8.783, 2.368], [8.912, 3.784, 9.221], [7.219, 2.695, 6.798], [3.716, 2.063, 0.34], [1.705, 9.0, 0.407], [9.842, 7.644, 6.902], [3.431, 5.238, 3.954], [2.881, 9.03, 5.565], [6.124, 2.385, 10.173], [4.783, 7.493, 0.28], [8.754, 6.821, 4.515], [4.921, 1.991, 4.389], [6.646, 10.701, 8.277], [9.401, 7.452, 1.727], [3.399, 8.62, 2.518]], "Si": [[5.979, 2.958, 3.613], [2.879, 7.5, 8.245], [6.672, 4.946, 1.762], [1.047, 3.639, 7.777], [6.775, 9.823, 6.84], [5.008, 3.065, 0.542], [7.193, 6.4, 10.003], [0.875, 1.271, 4.374], [7.491, 6.654, 7.587], [9.694, 5.237, 9.383], [3.414, 3.237, 7.473], [9.518, 5.86, 1.883], [4.834, 8.68, 3.302], [4.262, 8.156, 5.902], [4.578, 5.8, 8.058], [5.999, 8.602, 0.777], [2.088, 8.073, 1.64], [1.054, 5.294, 1.062], [9.214, 8.852, 7.975], [9.205, 0.95, 1.263], [3.755, 6.127, 0.138], [0.021, 9.588, 2.986], [4.942, 5.78, 3.886], [0.399, 6.551, 7.109], [10.039, 7.538, 5.053], [9.152, 10.441, 5.409], [2.745, 3.317, 10.522], [8.931, 2.322, 3.865]], "Zr": [[10.175, 0.814, 8.606], [1.634, 4.686, 4.581], [8.94, 3.583, 6.781], [5.376, 8.846, 8.922], [2.868, 10.717, 7.3]]}}, "run_times": ["melt and quench on the learned potential PET-MAD-S 1.6 (with VASP's single points, to correct its pressure), 6 runs (100 to 102 atoms): 4,531 to 6,334 s each on 4 vCPUs (AMD EPYC, Intel Xeon).", "r²SCAN+rVV10 relaxation in VASP, 6 runs (100 to 102 atoms): 174 to 436 s each on 16 vCPUs (AMD EPYC, Intel Xeon).", "r²SCAN response to a field in VASP, 4 runs (100 to 102 atoms): 1,120 to 1,624 s each on 16 vCPUs (AMD EPYC).", "r²SCAN+rVV10 force constants in VASP, 4 runs (100 to 102 atoms): 432 to 769 s each on 16 vCPUs (AMD EPYC, Intel Xeon).", "r²SCAN+rVV10 elastic constants in VASP, 6 runs (100 to 102 atoms): 630 to 1,238 s each on 16 vCPUs (AMD EPYC).", "HSE06 levels in VASP, 4 runs (100 to 102 atoms): 115 to 251 s each on 16 vCPUs (AMD EPYC, Intel Xeon).", "r²SCAN optical spectrum in VASP, 4 runs (100 to 102 atoms): 412 to 725 s each on 16 vCPUs (AMD EPYC, Intel Xeon)."]}